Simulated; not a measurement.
{"series": "Grain boundaries in Ir (fcc): twist on (111)", "what_changes": "the twist angle", "about": "These values are gathered from the members' own records, and the series may have further members that aren't given here. A pair of members is compared in the methods that have both. The methods disagree on it if two put it in opposite orders, each by more than any stated margin, and it's otherwise too close to tell if one is within that margin. Signs are counted likewise. A percentage is null where the mean size is within the margin. Agreement between methods doesn't show that they're right.", "quantities": [{"quantity": "the boundary's energy, in J/m²", "methods_and_checks": ["DFT at 0 K in the DFT code, on the lowest form that a search with potentials found, but for any that was set aside. r²SCAN relaxed it, and PBEsol and RPBE are single points, scaled to their own bulk volumes. The parted faces keep the boundary's repeat, with no larger reconstruction, and may keep part of the boundary. This sort missed its lab check, of clean boundaries in metals. The median of three of our higher-energy boundaries stood for a polycrystal. The energies were measured hot, and ours are at 0 K. Works of separation are unchecked."], "members": [{"member": "21.8°, Σ21 (111) twist boundary", "r²SCAN": 0.913, "PBEsol": 0.95, "RPBE": 0.82}, {"member": "27.8°, Σ13 (111) twist boundary", "r²SCAN": 0.92, "PBEsol": 0.961, "RPBE": 0.828}, {"member": "32.2°, Σ39 (111) twist boundary", "r²SCAN": 0.922, "PBEsol": 0.961, "RPBE": 0.828}, {"member": "38.2°, Σ7 (111) twist boundary", "r²SCAN": 0.9, "PBEsol": 0.942, "RPBE": 0.813}, {"member": "60.0°, Σ3 (111)[1-10] symmetric tilt boundary"}]}, {"quantity": "the work of separation, in J/m²", "methods_and_checks": ["DFT at 0 K in the DFT code, on the lowest form that a search with potentials found, but for any that was set aside. r²SCAN relaxed it, and PBEsol and RPBE are single points, scaled to their own bulk volumes. The parted faces keep the boundary's repeat, with no larger reconstruction, and may keep part of the boundary. This sort missed its lab check, of clean boundaries in metals. The median of three of our higher-energy boundaries stood for a polycrystal. The energies were measured hot, and ours are at 0 K. Works of separation are unchecked."], "members": [{"member": "21.8°, Σ21 (111) twist boundary", "r²SCAN": 4.18, "PBEsol": 4.45, "RPBE": 3.39}, {"member": "27.8°, Σ13 (111) twist boundary", "r²SCAN": 4.16, "PBEsol": 4.44, "RPBE": 3.38}, {"member": "32.2°, Σ39 (111) twist boundary", "r²SCAN": 4.16, "PBEsol": 4.43, "RPBE": 3.37}, {"member": "38.2°, Σ7 (111) twist boundary", "r²SCAN": 4.19, "PBEsol": 4.46, "RPBE": 3.4}, {"member": "60.0°, Σ3 (111)[1-10] symmetric tilt boundary", "r²SCAN": 4.87, "PBEsol": 5.21, "RPBE": 4.03}], "agreement": {"margin": 0.04, "all methods": {"on_each_member's_sign": {"agree": 5, "disagree": 0}, "on_each_pair's_order": {"agree": 4, "disagree": 0, "too_close_to_tell": 6}}, "PBEsol against r²SCAN": {"on_each_member's_sign": {"agree": 5, "disagree": 0}, "on_each_pair's_order": {"agree": 4, "disagree": 0, "too_close_to_tell": 6}, "mean_difference": 0.286, "mean_absolute_difference_as_percent_of_the_mean_size": 6.6, "mean_absolute_difference_in_changes_between_members_as_percent_of_their_mean_size": 10.3}, "RPBE against r²SCAN": {"on_each_member's_sign": {"agree": 5, "disagree": 0}, "on_each_pair's_order": {"agree": 4, "disagree": 0, "too_close_to_tell": 6}, "mean_difference": -0.798, "mean_absolute_difference_as_percent_of_the_mean_size": 18.5, "mean_absolute_difference_in_changes_between_members_as_percent_of_their_mean_size": 8.3}}}, {"quantity": "the excess volume, in Å³/Å²", "methods_and_checks": ["DFT at 0 K in the DFT code, on the lowest form that a search with potentials found, but for any that was set aside. r²SCAN relaxed it, and PBEsol and RPBE are single points, scaled to their own bulk volumes. The parted faces keep the boundary's repeat, with no larger reconstruction, and may keep part of the boundary. This sort missed its lab check, of clean boundaries in metals. The median of three of our higher-energy boundaries stood for a polycrystal. The energies were measured hot, and ours are at 0 K. Works of separation are unchecked."], "members": [{"member": "21.8°, Σ21 (111) twist boundary", "r²SCAN": 0.13}, {"member": "27.8°, Σ13 (111) twist boundary", "r²SCAN": 0.13}, {"member": "32.2°, Σ39 (111) twist boundary", "r²SCAN": 0.13}, {"member": "38.2°, Σ7 (111) twist boundary", "r²SCAN": 0.14}, {"member": "60.0°, Σ3 (111)[1-10] symmetric tilt boundary", "r²SCAN": 0.0}]}]}